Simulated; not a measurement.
{"step": "AlH2(dmap)* → AlH(dmap)* + H*", "abbreviations": {"dmap": "1-dimethylamino-2-propoxide, C5H12NO"}, "face": "η₂-CuAl(001)", "about": "Part of a network of reactions for the thermal atomic layer deposition of CuAl on itself. The slab was cut from the crystal at rev-vdW-DF2's lattice (a = 12.064, b = 4.085, c = 6.914 Å), and is 11.3 Å thick, with its lowest 70% of atoms held and Al and Cu outermost. That cell is monoclinic, with β = 124.9°. In rev-vdW-DF2 it had the lowest surface energy of 43 endings of 6 low-index faces that aren't polar, each in its smallest cell, at chemical potentials midway between those of the film's equilibria with its two neighbouring solids. In rev-vdW-DF2's tests of this slab with Cl, CO and an adatom, a finer k-mesh than the energies' moved an energy of adsorption by up to 0.02 eV (1.6%), a wider cell (where the site was the same) by 0.01 eV (1.1%), and more held layers by 0.05 eV (3.6%), where the percentages are of those energies' mean size. The film is taken to be this form of the crystal, though it may grow in another, or be amorphous.", "method": "Plane-wave PAW DFT in our DFT code. rev-vdW-DF2 made the structures and vibrations, from starts that learned potentials proposed, and r²SCAN+rVV10, optB88-vdW and RPBE are single points on those structures. optB88-vdW is close kin to rev-vdW-DF2, so their agreement shows little, and RPBE has no dispersion, so it binds large fragments too weakly. A star marks what is adsorbed. Each fragment is alone in its cell on a clean face, where a film that grows is crowded and rough. Energies are electronic, with no zero-point energy unless they say so. The slab is Al60Cu55, with its lowest 80 atoms held, in a cell of 1.23 nm² by 30 Å, with a dipole correction. Its k-mesh is 2×2 shifted for structures and 3×3 shifted for energies, which are extrapolated from a Gaussian smearing of 0.2 eV. Each energy had a search for lower electronic states. rev-vdW-DF2's also tested for a magnet, and the other methods have spin only where it found one. Wavenumbers are with the slab held still, so by the reduced mass the stretch of a bond to one of its atoms is too low, by up to about half where that atom is much the lighter. Reactants and products are each at their lowest found, and apart, from runs that aren't among those timed here. Free molecules and solids were relaxed in rev-vdW-DF2 too, in cells and meshes of their own, and each method has one cutoff for them and the slab. Atoms count as bonded within 1.22 times the sum of their covalent radii plus 0.1 Å, and hollows of different stacking aren't told apart.", "search": "The learned potential PET-MAD began 18 scans and 40 guesses with the bonds half made, and refined the lowest, which it also tried at 24 other places. Another learned potential climbed from 32 copies of the lowest tops. DFT tried 2 of the lowest paths, and a lower one may exist. Moves between sites and conformers are taken to be faster than the step. One calculator jumped between all these structures, which is the likely cause of any warning on its trajectory's energy.", "known_errors": ["Against 15 barriers of small molecules on Ru, Rh, Ir and NiAl, derived from measurements (three are those of functionals that match molecular beams, one of them RPBE), the mean absolute error was 0.41 eV (46% of the mean size) in rev-vdW-DF2, 0.50 (55%) in r²SCAN+rVV10, 0.35 (39%) in optB88-vdW and 0.16 (18%) in RPBE. On average rev-vdW-DF2 put the 7 from the gas 0.56 eV (77%) too low, the 5 splittings on the surface 0.29 eV (31%) too low and the 3 recombinations 0.28 eV (22%) too high. In rev-vdW-DF2, 29 differences between them of over 0.2 eV (0.87 on average) were 58% off, and 86% had the right sign. So rev-vdW-DF2 missed our pass mark (0.2 eV and 25%, with differences under 50% off and 85% right in sign). RPBE met it. Trends between faces are barely tested. No measured case had a halogen, a precursor or a large ligand, or was on Mo or a silicide.", "In all 26 whole reactions that were checked against tabulated enthalpies (of metal halides, carbonyls and RuO₄), all four methods put the way from the gaseous precursor to the film too far uphill, by a mean 1.6 to 1.9 eV a molecule (47% to 57% of the mean size). Their spread doesn't show this error, and how it's shared among the steps is unknown.", "A random 162 steps were searched again on PET-MAD alone, about three times as hard and from another seed. In rev-vdW-DF2 its top was over 0.1 eV lower (about 14% of a typical barrier) in 24, and that much higher in 11. Only 10 of the lower ones were converged saddles that lead to the products, and those were at most 0.5 eV lower.", "As a test of the program alone, VASP made r²SCAN+rVV10 single points on the same structures for 1099 steps of smaller fragments without spin. Its barriers differed from our DFT code's by a mean 0.004 eV (0.6% of their mean size), and by at most 0.03."], "outcome": "The top is a saddle that was converged on DFT's forces, with a negative curvature along its mode. DFT relaxations from its two sides gave the structures before and after it. Those could stop at 0.05 eV/Å, so either may be a shelf and no true minimum.", "top_above_the_reactants_eV": {"rev-vdW-DF2": 0.76, "r²SCAN+rVV10": 0.88, "optB88-vdW": 0.77, "RPBE": 0.73, "range": "0.15 eV, 19% of their mean size (0.12 eV without RPBE)"}, "top_above_the_free_molecule_eV": {"rev-vdW-DF2": -1.91, "r²SCAN+rVV10": -2.14, "optB88-vdW": -1.95, "RPBE": -0.7, "range": "1.44 eV, 86% of their mean size (0.23 eV without RPBE)", "signs": "agree"}, "reaction_energy_eV": {"rev-vdW-DF2": 0.26, "r²SCAN+rVV10": 0.44, "optB88-vdW": 0.19, "RPBE": 0.24, "range": "0.25 eV, 88% of their mean size (0.25 eV without RPBE)", "signs": "agree"}, "rates": {"about": "By transition-state theory, at kT/h over the highest in free energy of the top and the two sides, with no tunnelling, diffusion or count of equivalent paths. Where two fragments meet, a constant is per site, and is to be multiplied by both coverages. The adsorbate's atoms vibrate harmonically on a rigid slab, with imaginary modes and those under 50 cm⁻¹ raised to that, which understates the entropy of what is loosely bound.", "°C": [200, 300, 400], "forward": {"rev-vdW-DF2_zero_point_change_to_the_top_eV": -0.07, "rev-vdW-DF2_prefactor_over_the_top_at_300_°C_per_s": "1.6e+13", "log10_rate_constant_per_s": {"rev-vdW-DF2": [5.8, 7.2, 8.1], "r²SCAN+rVV10": [4.5, 6.1, 7.2], "optB88-vdW": [5.7, 7.1, 8.1], "RPBE": [6.1, 7.4, 8.4], "range": [1.6, 1.3, 1.2], "range_without_RPBE": [1.3, 1.1, 0.9]}}, "backward": {"rev-vdW-DF2_zero_point_change_to_the_top_eV": -0.03, "rev-vdW-DF2_prefactor_over_the_top_at_300_°C_per_s": "7.4e+12", "log10_rate_constant_per_s": {"rev-vdW-DF2": [7.8, 8.7, 9.3], "r²SCAN+rVV10": [8.4, 9.2, 9.8], "optB88-vdW": [7.0, 8.1, 8.8], "RPBE": [7.9, 8.8, 9.4], "range": [1.4, 1.1, 1.0], "range_without_RPBE": [1.4, 1.1, 1.0]}}, "from_the_gas": {"about": "Of an ideal gas that is trapped at every collision, and then either leaves or takes this step, on 15 sites a nm².", "collisions_per_site_and_s_at_10_Pa": [7100.0, 6400.0, 5900.0], "log10_chance_per_collision": {"rev-vdW-DF2": [0.0, 0.0, 0.0], "r²SCAN+rVV10": [0.0, 0.0, 0.0], "optB88-vdW": [0.0, 0.0, 0.0], "RPBE": [0.0, -0.2, -0.6], "range": [0.0, 0.2, 0.6], "range_without_RPBE": [0.0, 0.0, 0.0]}}}, "in_rev-vdW-DF2": {"apart": {"AlH2(dmap)*": "Al to 3 Al and 2 Cu; O to 1 Al; H to 1 Al (×2)", "AlH(dmap)*": "Al to 3 Al and 2 Cu; O to 1 Al; H to 1 Al", "H*": "H to 1 Al"}, "along_the_path": {"before": {"eV_against_the_top_on_the_structures_mesh": -0.19, "parting_Al1–H22_Å": 1.89, "bonded": "Al to 3 Al and 2 Cu; O to 1 Al; H to 1 Al; H to 1 Cu"}, "top": {"eV_against_the_top_on_the_structures_mesh": 0.0, "parting_Al1–H22_Å": 2.87, "bonded": "Al to 3 Al and 2 Cu; O to 1 Al; H to 1 Al; H to 1 Cu"}, "after": {"eV_against_the_top_on_the_structures_mesh": 0.0, "parting_Al1–H22_Å": 3.04, "bonded": "Al to 3 Al and 2 Cu; O to 1 Al; H to 1 Al; H to 1 Al and 1 Cu"}}, "at_the_top": {"bonds_to_the_slab_Å": {"Al1–Al(s)": [2.55, 2.83, 2.87], "Al1–Cu(s)": [2.62, 2.72], "O8–Al(s)": [1.87], "H21–Al(s)": [1.77], "H22–Cu(s)": [1.59]}, "own_bonds_Å": {"C2–C6": 1.52, "Al1–O8": 1.88, "C6–O8": 1.44, "C6–C9": 1.54, "Al1–N12": 2.09, "C9–N12": 1.49, "N12–C13": 1.48, "N12–C17": 1.48, "Al1–H21": 1.73}, "bader_charge_e": "not given, as its basins were doubtful", "work_function_eV": {"clean": 4.09, "with_it": 2.59}, "d_band_centre_of_the_bonded_atoms_when_clean_eV": -3.59, "largest_move_of_a_slab_atom_Å": 0.27, "wavenumbers_cm-1": "194i 48 56 68 111 138 152 172 179 227 254 261 275 289 329 346 383 422 454 492 497 521 619 660 794 840 900 929 972 1000 1042 1073 1079 1103 1138 1165 1172 1225 1266 1311 1341 1350 1367 1381 1392 1410 1424 1426 1432 1440 1443 1452 1457 1477 2883 2921 2924 2929 2942 3005 3006 3009 3013 3023 3037 3066", "structure_Å": "Al1 0.00 0.00 1.57; C2 3.13 -1.07 3.61; H3 3.97 -1.29 2.95; H4 3.06 0.02 3.72; H5 3.34 -1.52 4.60; C6 1.86 -1.67 3.02; H7 2.05 -2.74 2.81; O8 1.56 -1.03 1.78; C9 0.58 -1.61 3.89; H10 0.82 -1.68 4.96; H11 -0.05 -2.46 3.61; N12 -0.23 -0.38 3.62; C13 0.26 0.79 4.38; H14 1.30 1.01 4.12; H15 -0.36 1.66 4.13; H16 0.19 0.59 5.47; C17 -1.65 -0.63 3.96; H18 -2.24 0.26 3.72; H19 -2.03 -1.47 3.35; H20 -1.75 -0.87 5.03; H21 0.86 1.50 1.67; H22 -0.72 -2.77 1.37; Cu(s) 0.16 -0.05 -1.14; Al(s) 1.34 2.04 0.05; Cu(s) -1.00 -1.91 0.07; Al(s) 1.63 -1.75 0.05; Al(s) -2.10 0.47 0.21"}}, "notes": ["No barrier was sought between the gas and its adsorbed state."], "run_times": ["a search for a fragment's poses with the learned potential PET-MAD (137 atoms): 1,649 s on 16 vCPUs (Intel Xeon).", "a search for a step's saddles with the learned potential PET-MAD (137 atoms): 1,533 s on 16 vCPUs (AMD EPYC).", "rev-vdW-DF2 search for a saddle and its ends in our DFT code, with the learned potential PET-MAD choosing the steps (137 atoms): 10,561 s on 16 vCPUs (Intel Xeon).", "rev-vdW-DF2 relaxation of a slab in our DFT code (115 atoms): 109 s on 16 vCPUs (Intel Xeon).", "rev-vdW-DF2 single point on a slab in our DFT code, with a search for lower electronic states, 3 runs (115 to 137 atoms): 36 to 543 s each on 16 vCPUs (AMD EPYC).", "r²SCAN+rVV10 single point on a slab in our DFT code, with a search for lower electronic states, 2 runs (115 to 137 atoms): 228 to 353 s each on 16 vCPUs (AMD EPYC, Intel Xeon).", "optB88-vdW single point on a slab in our DFT code, with a search for lower electronic states, 2 runs (115 to 137 atoms): 128 to 135 s each on 16 vCPUs (Intel Xeon).", "RPBE single point on a slab in our DFT code, with a search for lower electronic states, 2 runs (115 to 137 atoms): 49 to 85 s each on 16 vCPUs (AMD EPYC).", "searches for saddles and their ends with a learned potential, and not DFT (137 atoms): 9 s on one shared H100.", "rev-vdW-DF2 force constants of an adsorbate by finite differences in our DFT code, 4 runs (137 atoms): 599 to 2,019 s each on 16 vCPUs (AMD EPYC, Intel Xeon)."]}